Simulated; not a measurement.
{"formula": "AgCuSO4", "space_group": "I-4", "property": "band gap", "method": {"name": "HSE06, without phonons or spin–orbit coupling, but for the values that name the coupling", "program": "dft", "known_error": "In our tests on 80 compounds of Cu or Ag, HSE06 missed the measured gap by 0.35 eV on average, and was usually too narrow."}, "notes": ["Coordinates of k are in the reciprocal axes of the conventional cell.", "The remaining notes are on the crystal's structure and ground state.", "r²SCAN binds monovalent Cu in oxides too weakly against divalent Cu and the metal, by about 0.1 eV for each Cu atom in our test against measurement. So it makes Cu₂O unstable against CuO and Cu, though the real one is stable."], "values": {"band_gap_eV": 2.13, "gap_type": "indirect", "valence_top_at": "zone-boundary point k = (1, 0, 0)", "conduction_bottom_at": "Γ", "least_direct_gap_eV": 2.59, "least_direct_gap_at": "Γ", "band_gap_with_spin_orbit_eV": 2.12}, "structure": {"cell": {"a": 5.738, "c": 5.666}, "sites": [["Ag", "2a", 0, 0, 0], ["Cu", "2b", 0, 0, 0.5], ["S", "2c", 0, 0.5, 0.25], ["O", "8g", 0.1252, 0.3265, 0.3989]], "relaxed_in": "r²SCAN", "starting_structure": "a calculated one from the Alexandria database"}, "ground_state": {"method": "r²SCAN", "program": "dft", "energy_above_hull_meV_per_atom": 104, "band_gap_eV": 0.51, "magnetic_order": "none"}, "notes_on_the_results": {"notes": ["The gap with spin–orbit coupling is HSE06's, less the 0.01 eV that the coupling takes from the gap in r²SCAN on this structure."]}, "run_times": {"this_property": ["HSE06 single point with band energies (7 atoms, 6×6×6 k-mesh, bands at 1 k-point): 14 s on 16 vCPUs (AMD EPYC).", "r²SCAN+SOC single point with band energies (7 atoms, 192 k-points, with a search for the band edges over many further k-points): 16 s on 16 vCPUs (AMD EPYC).", "Together these used 8.0 vCPU-minutes.", "Of these, the runs added for a study of the band edges with spin–orbit coupling (methods run: r²SCAN+SOC) used 4.3 vCPU-minutes.", "A calculation may also rest on runs that weren't added for it."]}}